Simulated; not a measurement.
{"formula": "Li2BaSiS4", "space_group": "I-42m", "property": "Bader charges", "method": {"name": "r²SCAN, with Bader's analysis of the density", "program": "our DFT code", "known_error": "In our tests on over 100 crystals, our DFT code's and VASP's mean charges of an element differed by 0.01 e in the median, and by about 0.3 e at most, in perchlorates, where our DFT code's match a calculation with all the electrons."}, "notes": ["A Bader charge is not an oxidation state: in a salt it's usually smaller, and in an alloy it also counts how the atoms share the space.", "Our own script averages the atoms' charges, and gives any maximum of the density on a bond between two like atoms of a non-metal or metalloid to those atoms.", "The remaining notes are on the crystal's structure and ground state.", "The gap in r²SCAN is typically 20 to 30% too narrow, by our tests."], "values": {"mean_charges_e": {"Li": 0.9, "Ba": 1.51, "Si": 2.71, "S": -1.5}, "mean_basin_volumes_Å3": {"Li": 4.0, "Ba": 26.2, "Si": 5.6, "S": 34.1}}, "structure": {"cell": {"a": 6.603, "c": 8.078}, "sites": [["Li", "4d", 0, 0.5, 0.25], ["Ba", "2a", 0, 0, 0], ["Si", "2b", 0, 0, 0.5], ["S", "8i", 0.1863, 0.1863, 0.3471]], "relaxed_in": "r²SCAN", "starting_structure": "a calculated one, made by putting other elements into a structure from the Materials Project or the Crystallography Open Database and relaxing it with the learned potential PET-OMat"}, "ground_state": {"method": "r²SCAN", "program": "our DFT code", "energy_above_hull_meV_per_atom": 0, "magnetic_order": "none"}, "run_times": {"this_property": ["Our DFT code, r²SCAN single point with Bader charges (8 atoms, 6×6×6 k-mesh): 13 s on 4 vCPUs (Intel Xeon)."]}}